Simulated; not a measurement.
{"formula": "Rb2Ni2CoS4", "space_group": "Fmmm", "property": "refractive index and optical absorption", "method": {"name": "r²SCAN by independent particles, moved to HSE06's gap, without excitons, local fields, phonons or spin–orbit coupling", "program": "dft", "known_error": "We have no test on magnets, and in our tests on 54 other crystals with direct gaps over 1.2 eV, it missed the refractive index measured below the gap by 3% on average."}, "notes": ["HSE06 can open a false gap in a magnetic chalcogenide, pnictide or intermetallic compound of V, Cr, Fe, Co or Ni that is really a metal, or make a real gap far too wide: in one of our tests three times the measured one.", "The onsets share the error of HSE06's gap. In our tests on 44 magnetic insulators of 3d metals, HSE06 missed the measured gap, mostly an edge of absorption, by 0.7 eV on average, and was usually too wide.", "Coordinates of k are in the reciprocal axes of the conventional cell.", "The remaining notes are on the crystal's structure and ground state.", "r²SCAN's large moments can open a gap in a chalcogenide or pnictide of Fe, Co or Ni that is really a metal, as FeSe is, though a real gap may also be over twice as wide.", "r²SCAN can choose the wrong magnetic order, or give one to a crystal that really has none."], "caution": "Some of these results are doubtful; see the notes after them.", "structure": {"cell": {"a": 5.857, "b": 9.853, "c": 13.945}, "sites": [["Rb", "8i", 0, 0, 0.3374], ["Ni", "8e", 0.25, 0.25, 0], ["Co", "4a", 0, 0, 0], ["S", "16m", 0, 0.1687, 0.1038]], "relaxed_in": "r²SCAN", "starting_structure": "a calculated one from the Open Quantum Materials Database"}, "values": {"refractive_index_at_long_wavelengths": 2.37, "electronic_permittivity": 5.63, "refractive_index_at_589_nm": 2.61, "refractive_index_at_589_nm_by_polarisation": {"along a": 2.72, "along b": 2.71, "along c": 2.39}, "birefringence_at_long_wavelengths": 0.233, "birefringence_at_589_nm": 0.335, "abbe_number": null, "onset_of_direct_absorption_at_1_per_μm_eV": 2.43, "onset_above_band_gap_eV": 0.24, "onset_of_direct_absorption_at_10_per_μm_eV": 2.89, "direct_absorption_at_589_nm_per_μm": 0, "efficiency_of_an_ideal_solar_cell_0.5_μm_thick_by_direct_absorption_percent": 11.5}, "ground_state": {"method": "r²SCAN", "program": "dft", "energy_above_hull_meV_per_atom": 24, "magnetic_order": "ferromagnetic", "kind_of_order_is_decided_in_this_method": false}, "notes_on_the_results": {"notes": ["Every transition is moved up by 1.59 eV, which makes the least direct gap 2.36 eV, as in HSE06. The band gap in HSE06 is 2.19 eV, and without phonons nothing is absorbed between the two.", "The transition across r²SCAN's least direct gap, at the zone-boundary point k = (0, 0, 1), is forbidden or nearly so: its Kane energy 2|p|²/m is under 0.01 eV. No transition at that point up to 3.0 eV higher has a mean Kane energy of 1 eV.", "Some polarisation reaches 1 per μm at 2.41 eV, and at 2.53 eV all of them do, a spread of 0.12 eV. By axis, it is first reached at 2.53 eV along a, 2.41 eV along b and 2.43 eV along c.", "Up to 9 eV, the mean ε₂, smoothed by 0.1 eV, has 6 peaks, of which the lowest in energy and the most prominent are 5.7 at 3.0 eV, 8.6 at 3.9 eV, 5.5 at 6.1 eV and 5.1 at 7.0 eV.", "The mean index rises by 0.2874 from 656 to 486 nm, for an Abbe number of 5.6, which doesn't count, since the crystal absorbs at or near those wavelengths.", "Sunlight (AM1.5G) offers 10.8 mA/cm² above the band gap of 2.19 eV, of which a film 500 nm thick on a mirror, with no reflection at its front, absorbs 6.7 by direct transitions. With only the radiative loss of a perfect absorber with that gap, a film's efficiency would be 11.5%. That is as uncertain as the absorption near the edge.", "The shift exceeds the gap that it corrects, so the strength of the absorption near the edge is uncertain. Where that absorption is strong, the index is uncertain too, even at long wavelengths. In a magnet one shift for all transitions is crude, and those within an ion's own shell, which colour many such crystals, are missing.", "The remaining notes are on the crystal's structure and ground state.", "The magnetic order is undecided, since the lowest states are too close to rank with confidence."]}, "run_times": {"this_property": ["HSE06 single point with band energies (9 atoms, 45 k-points, bands at 6 k-points, spin-polarised): 37 s on 16 vCPUs (Intel Xeon).", "r²SCAN single point with independent-particle optics (9 atoms, 192 k-points, 48-point k-mesh for the optics, 102 bands, k·p interpolation between the k-points, spin-polarised): 1.7 min on 4 vCPUs (Intel Xeon).", "r²SCAN single point with independent-particle optics (9 atoms, 192 k-points, 1 k-point for the optics, 29 empty bands, spin-polarised): 72 s on 4 vCPUs (Intel Xeon).", "Together these used 22 vCPU-minutes."]}}